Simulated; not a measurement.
{"material": "amorphous Sc₀.₈Nd₀.₂O₁.₂₉N₀.₁₄ on 4H-SiC", "family": "amorphous insulators on GaN and silicon carbide", "design": {"channel": "4H-SiC", "host": "Sc", "guest": "Nd", "share": 0.2, "nitrogen": 0.1}, "what": "one periodic stack of partly crystallised Sc₀.₈Nd₀.₂O₁.₂₉N₀.₁₄ and 4H-SiC(0001), with two interfaces", "formula": "Nd8Sc33C120H24N7O63Si120", "method": "Quenched from the melt with the learned potential PET-MAD, and partly relaxed in r²SCAN (our DFT code) with the channel's inner planes held. The barriers use this stack's line-up, HSE06 edges for the channel, and dielectric-dependent PBE0 edges for the vibrating glass. The channel is two mirrored halves, whose backs are capped with hydrogen and face each other across a gap.", "check_against_measurements": {"summary": "Barriers for holes were compared with 18 photoemission values from three groups, mostly of simple oxides on GaN. A change of insulator within one group's values was 0.63 eV off, against 1.03 eV for predicting no change, but among the metal oxides alone it was hardly better than predicting no change. Barriers for electrons failed the same check (1.6 eV off, no better than no change), and oxynitrides, the interface's own dipole and the other properties are unchecked.", "properties": {"barrier for holes": {"bar": "missed, with an error in a change of 0.63 eV, where 0.5 was allowed and predicting no change gives 1.03", "least_change_taken_as_resolved": "0.65 eV"}}, "failed": {"barrier for electrons": "an error in a change of 1.63 eV, against a bar of 0.50 and 1.60 for predicting no change"}}, "known_limit": "Against 12 measured cases on GaN and SiC, ten of this method's conduction edges were within about 0.8 eV, as often high as low. MgO's was about 3 eV too low, and that of an oxide of Al and Ti 1.5 eV too high. So a change in the barrier for electrons between insulators was no better than predicting none. Where our DFT code holds a lanthanide's 4f shell in the core, it uses pslibrary's PAW files with an added f projector. That projector was set by agreement with VASP, so a repeat in VASP isn't wholly independent.", "caveats": ["The learned potential treated Nd as La. DFT has Nd with its 4f shell in the core, so the edges leave out any 4f levels.", "By our own rule, a cell is partly crystallised if its cations' strongest Bragg peak is over half a perfect crystal's. Glassy ones have 0.15 to 0.4 of it, and some lie between.", "The hybrid's gaps of these glasses can miss those of real films by about 2 eV either way. Silica's is 9.9 eV against a measured 8.9 (Afanas'ev and Stesmans, 2000), and MgO's barriers on GaN are 2.3 eV for holes and 0.1 for electrons, against a measured 1.2 and 2.8 (Supardan and colleagues, 2019)."], "quench_ps": 13.8, "partly_crystallised": true, "strongest_bragg_peak_of_the_cations": 0.533, "barriers_ev": {"electrons": 0.203, "holes": 1.446}, "r2scan_gap_at_one_k_point_ev": 1.236, "largest_force_left_ev_angstrom": 0.251, "structure_from_learned_potential": {"lattice_angstrom": [[9.228, 5.328, 0.0], [-9.228, 5.328, 0.0], [0.0, 0.0, 44.356]], "sites_fractional": [["Si", 0.0063, 0.5042, 0.6172], ["Si", 0.1757, 0.8373, 0.6174], ["Si", 0.002, 0.0015, 0.616], ["Si", 0.1699, 0.3297, 0.6196], ["Si", 0.3363, 0.6659, 0.6198], ["Si", 0.3409, 0.1685, 0.6186], ["Si", 0.5022, 0.5018, 0.6193], ["Si", 0.6728, 0.8381, 0.6192], ["Si", 0.5059, 0.0027, 0.6201], ["Si", 0.6702, 0.3362, 0.6181], ["Si", 0.8377, 0.6711, 0.6172], ["Si", 0.8372, 0.17, 0.6185], ["C", 0.1723, 0.6687, 0.6036], ["C", 0.3403, 0.0022, 0.6037], ["C", 0.171, 0.1669, 0.6037], ["C", 0.3345, 0.4993, 0.6051], ["C", 0.5035, 0.8339, 0.6053], ["C", 0.505, 0.3374, 0.604], ["C", 0.6699, 0.6698, 0.6046], ["C", 0.8355, 0.0033, 0.6034], ["C", 0.6704, 0.1694, 0.6043], ["C", 0.8373, 0.5031, 0.6041], ["C", 0.005, 0.8348, 0.6036], ["C", 0.0049, 0.3353, 0.6047], ["Si", 0.1682, 0.6671, 0.5611], ["Si", 0.3348, 0.0004, 0.5614], ["Si", 0.1677, 0.1672, 0.5612], ["Si", 0.3333, 0.4997, 0.5619], ["Si", 0.5003, 0.8333, 0.562], ["Si", 0.5008, 0.334, 0.5614], ["Si", 0.6668, 0.6671, 0.5615], ["Si", 0.8331, 0.0006, 0.561], ["Si", 0.6667, 0.1668, 0.5615], ["Si", 0.8336, 0.5004, 0.5611], ["Si", 0.001, 0.8335, 0.5609], ["Si", 0.001, 0.3335, 0.5615], ["C", 0.1667, 0.5, 0.547], ["C", 0.3333, 0.8333, 0.547], ["C", 0.1667, 1.0, 0.547], ["C", 0.3333, 0.3333, 0.547], ["C", 0.5, 0.6667, 0.547], ["C", 0.5, 0.1667, 0.547], ["C", 0.6667, 0.5, 0.547], ["C", 0.8333, 0.8333, 0.547], ["C", 0.6667, 1.0, 0.547], ["C", 0.8333, 0.3333, 0.547], ["C", 0.0, 0.6667, 0.547], ["C", 0.0, 0.1667, 0.547], ["Si", 0.1667, 0.5, 0.5043], ["Si", 0.3333, 0.8333, 0.5043], ["Si", 0.1667, 1.0, 0.5043], ["Si", 0.3333, 0.3333, 0.5043], ["Si", 0.5, 0.6667, 0.5043], ["Si", 0.5, 0.1667, 0.5043], ["Si", 0.6667, 0.5, 0.5043], ["Si", 0.8333, 0.8333, 0.5043], ["Si", 0.6667, 1.0, 0.5043], ["Si", 0.8333, 0.3333, 0.5043], ["Si", 0.0, 0.6667, 0.5043], ["Si", 0.0, 0.1667, 0.5043], ["C", 0.1667, 0.6667, 0.4901], ["C", 0.3333, 0.0, 0.4901], ["C", 0.1667, 0.1667, 0.4901], ["C", 0.3333, 0.5, 0.4901], ["C", 0.5, 0.8333, 0.4901], ["C", 0.5, 0.3333, 0.4901], ["C", 0.6667, 0.6667, 0.4901], ["C", 0.8333, 0.0, 0.4901], ["C", 0.6667, 0.1667, 0.4901], ["C", 0.8333, 0.5, 0.4901], ["C", 0.0, 0.8333, 0.4901], ["C", 0.0, 0.3333, 0.4901], ["Si", 0.1667, 0.6667, 0.4475], ["Si", 0.3333, 0.0, 0.4475], ["Si", 0.1667, 0.1667, 0.4475], ["Si", 0.3333, 0.5, 0.4475], ["Si", 0.5, 0.8333, 0.4475], ["Si", 0.5, 0.3333, 0.4475], ["Si", 0.6667, 0.6667, 0.4475], ["Si", 0.8333, 0.0, 0.4475], ["Si", 0.6667, 0.1667, 0.4475], ["Si", 0.8333, 0.5, 0.4475], ["Si", 0.0, 0.8333, 0.4475], ["Si", 0.0, 0.3333, 0.4475], ["C", 1.0, 0.5, 0.4335], ["C", 0.1667, 0.8333, 0.4335], ["C", 0.0, 0.0, 0.4335], ["C", 0.1667, 0.3333, 0.4335], ["C", 0.3333, 0.6667, 0.4335], ["C", 0.3333, 0.1667, 0.4335], ["C", 0.5, 0.5, 0.4335], ["C", 0.6667, 0.8333, 0.4335], ["C", 0.5, 1.0, 0.4335], ["C", 0.6667, 0.3333, 0.4335], ["C", 0.8333, 0.6667, 0.4335], ["C", 0.8333, 0.1667, 0.4335], ["Si", 1.0, 0.5, 0.3908], ["Si", 0.1667, 0.8333, 0.3908], ["Si", 0.0, 0.0, 0.3908], ["Si", 0.1667, 0.3333, 0.3908], ["Si", 0.3333, 0.6667, 0.3908], ["Si", 0.3333, 0.1667, 0.3908], ["Si", 0.5, 0.5, 0.3908], ["Si", 0.6667, 0.8333, 0.3908], ["Si", 0.5, 1.0, 0.3908], ["Si", 0.6667, 0.3333, 0.3908], ["Si", 0.8333, 0.6667, 0.3908], ["Si", 0.8333, 0.1667, 0.3908], ["C", 0.1667, 0.6667, 0.3765], ["C", 0.3333, 0.0, 0.3765], ["C", 0.1667, 0.1667, 0.3765], ["C", 0.3333, 0.5, 0.3765], ["C", 0.5, 0.8333, 0.3765], ["C", 0.5, 0.3333, 0.3765], ["C", 0.6667, 0.6667, 0.3765], ["C", 0.8333, 0.0, 0.3765], ["C", 0.6667, 0.1667, 0.3765], ["C", 0.8333, 0.5, 0.3765], ["C", 0.0, 0.8333, 0.3765], ["C", 0.0, 0.3333, 0.3765], ["H", 0.1667, 0.6667, 0.3524], ["H", 0.3333, 0.0, 0.3524], ["H", 0.1667, 0.1667, 0.3524], ["H", 0.3333, 0.5, 0.3524], ["H", 0.5, 0.8333, 0.3524], ["H", 0.5, 0.3333, 0.3524], ["H", 0.6667, 0.6667, 0.3524], ["H", 0.8333, 0.0, 0.3524], ["H", 0.6667, 0.1667, 0.3524], ["H", 0.8333, 0.5, 0.3524], ["H", 0.0, 0.8333, 0.3524], ["H", 0.0, 0.3333, 0.3524], ["Si", 0.9945, 0.4991, 0.0], ["Si", 0.1626, 0.833, 0.9992], ["Si", 0.9934, 0.0006, 0.9992], ["Si", 0.1566, 0.3306, 0.9998], ["Si", 0.3276, 0.6668, 0.9985], ["Si", 0.3289, 0.1725, 0.9972], ["Si", 0.4984, 0.5027, 0.0012], ["Si", 0.6587, 0.833, 0.9985], ["Si", 0.4947, 0.9991, 0.0006], ["Si", 0.6616, 0.3338, 0.0006], ["Si", 0.8299, 0.6694, 0.999], ["Si", 0.8278, 0.1653, 0.9999], ["C", 0.1611, 0.666, 0.0139], ["C", 0.3283, 0.0021, 0.013], ["C", 0.1604, 0.1661, 0.0137], ["C", 0.3272, 0.4987, 0.0136], ["C", 0.4944, 0.8325, 0.0143], ["C", 0.4964, 0.3344, 0.0146], ["C", 0.6647, 0.6701, 0.0145], ["C", 0.8275, 0.9993, 0.0139], ["C", 0.6626, 0.1666, 0.0141], ["C", 0.8298, 0.5013, 0.0141], ["C", 0.9976, 0.8356, 0.0137], ["C", 0.9928, 0.3328, 0.0145], ["Si", 0.1658, 0.6666, 0.0564], ["Si", 0.3329, 0.0005, 0.0561], ["Si", 0.1658, 0.1663, 0.0562], ["Si", 0.3321, 0.4997, 0.0563], ["Si", 0.4992, 0.8332, 0.0565], ["Si", 0.4992, 0.3334, 0.0566], ["Si", 0.6667, 0.6677, 0.0566], ["Si", 0.8324, 0.9996, 0.0564], ["Si", 0.6656, 0.166, 0.0568], ["Si", 0.8329, 0.5006, 0.0565], ["Si", 0.9999, 0.834, 0.0563], ["Si", 0.9988, 0.3332, 0.0568], ["C", 0.1667, 0.5, 0.0708], ["C", 0.3333, 0.8333, 0.0708], ["C", 0.1667, 1.0, 0.0708], ["C", 0.3333, 0.3333, 0.0708], ["C", 0.5, 0.6667, 0.0708], ["C", 0.5, 0.1667, 0.0708], ["C", 0.6667, 0.5, 0.0708], ["C", 0.8333, 0.8333, 0.0708], ["C", 0.6667, 1.0, 0.0708], ["C", 0.8333, 0.3333, 0.0708], ["C", 0.0, 0.6667, 0.0708], ["C", 0.0, 0.1667, 0.0708], ["Si", 0.1667, 0.5, 0.1135], ["Si", 0.3333, 0.8333, 0.1135], ["Si", 0.1667, 1.0, 0.1135], ["Si", 0.3333, 0.3333, 0.1135], ["Si", 0.5, 0.6667, 0.1135], ["Si", 0.5, 0.1667, 0.1135], ["Si", 0.6667, 0.5, 0.1135], ["Si", 0.8333, 0.8333, 0.1135], ["Si", 0.6667, 1.0, 0.1135], ["Si", 0.8333, 0.3333, 0.1135], ["Si", 0.0, 0.6667, 0.1135], ["Si", 0.0, 0.1667, 0.1135], ["C", 0.1667, 0.6667, 0.1277], ["C", 0.3333, 0.0, 0.1277], ["C", 0.1667, 0.1667, 0.1277], ["C", 0.3333, 0.5, 0.1277], ["C", 0.5, 0.8333, 0.1277], ["C", 0.5, 0.3333, 0.1277], ["C", 0.6667, 0.6667, 0.1277], ["C", 0.8333, 0.0, 0.1277], ["C", 0.6667, 0.1667, 0.1277], ["C", 0.8333, 0.5, 0.1277], ["C", 0.0, 0.8333, 0.1277], ["C", 0.0, 0.3333, 0.1277], ["Si", 0.1667, 0.6667, 0.1703], ["Si", 0.3333, 0.0, 0.1703], ["Si", 0.1667, 0.1667, 0.1703], ["Si", 0.3333, 0.5, 0.1703], ["Si", 0.5, 0.8333, 0.1703], ["Si", 0.5, 0.3333, 0.1703], ["Si", 0.6667, 0.6667, 0.1703], ["Si", 0.8333, 0.0, 0.1703], ["Si", 0.6667, 0.1667, 0.1703], ["Si", 0.8333, 0.5, 0.1703], ["Si", 0.0, 0.8333, 0.1703], ["Si", 0.0, 0.3333, 0.1703], ["C", 1.0, 0.5, 0.1844], ["C", 0.1667, 0.8333, 0.1844], ["C", 0.0, 0.0, 0.1844], ["C", 0.1667, 0.3333, 0.1844], ["C", 0.3333, 0.6667, 0.1844], ["C", 0.3333, 0.1667, 0.1844], ["C", 0.5, 0.5, 0.1844], ["C", 0.6667, 0.8333, 0.1844], ["C", 0.5, 1.0, 0.1844], ["C", 0.6667, 0.3333, 0.1844], ["C", 0.8333, 0.6667, 0.1844], ["C", 0.8333, 0.1667, 0.1844], ["Si", 1.0, 0.5, 0.2271], ["Si", 0.1667, 0.8333, 0.2271], ["Si", 0.0, 0.0, 0.2271], ["Si", 0.1667, 0.3333, 0.2271], ["Si", 0.3333, 0.6667, 0.2271], ["Si", 0.3333, 0.1667, 0.2271], ["Si", 0.5, 0.5, 0.2271], ["Si", 0.6667, 0.8333, 0.2271], ["Si", 0.5, 1.0, 0.2271], ["Si", 0.6667, 0.3333, 0.2271], ["Si", 0.8333, 0.6667, 0.2271], ["Si", 0.8333, 0.1667, 0.2271], ["C", 0.1667, 0.6667, 0.2413], ["C", 0.3333, 0.0, 0.2413], ["C", 0.1667, 0.1667, 0.2413], ["C", 0.3333, 0.5, 0.2413], ["C", 0.5, 0.8333, 0.2413], ["C", 0.5, 0.3333, 0.2413], ["C", 0.6667, 0.6667, 0.2413], ["C", 0.8333, 0.0, 0.2413], ["C", 0.6667, 0.1667, 0.2413], ["C", 0.8333, 0.5, 0.2413], ["C", 0.0, 0.8333, 0.2413], ["C", 0.0, 0.3333, 0.2413], ["H", 0.1667, 0.6667, 0.2654], ["H", 0.3333, 0.0, 0.2654], ["H", 0.1667, 0.1667, 0.2654], ["H", 0.3333, 0.5, 0.2654], ["H", 0.5, 0.8333, 0.2654], ["H", 0.5, 0.3333, 0.2654], ["H", 0.6667, 0.6667, 0.2654], ["H", 0.8333, 0.0, 0.2654], ["H", 0.6667, 0.1667, 0.2654], ["H", 0.8333, 0.5, 0.2654], ["H", 0.0, 0.8333, 0.2654], ["H", 0.0, 0.3333, 0.2654], ["Sc", 0.1914, 0.8796, 0.7347], ["O", 0.8425, 0.68, 0.6555], ["O", 0.6095, 0.6302, 0.8461], ["O", 0.1824, 0.8301, 0.6545], ["O", 0.25, 0.95, 0.849], ["Sc", 0.5023, 0.4846, 0.8057], ["Sc", 0.0887, 0.782, 0.8742], ["N", 0.8318, 0.6716, 0.9608], ["O", 0.8293, 0.1637, 0.9627], ["O", 0.4416, 0.7666, 0.8503], ["O", 0.5062, 0.5132, 0.9647], ["O", 0.4918, 0.6507, 0.9068], ["Sc", 0.4256, 0.9413, 0.8623], ["O", 0.8053, 0.8371, 0.9067], ["O", 0.7056, 0.6784, 0.7118], ["Sc", 0.9781, 0.3182, 0.932], ["Sc", 0.8597, 0.2347, 0.7481], ["O", 0.8114, 0.3282, 0.9086], ["O", 0.0517, 0.345, 0.8213], ["O", 0.1471, 0.4751, 0.9096], ["O", 0.9888, 0.6652, 0.9116], ["O", 0.8294, 0.9779, 0.7183], ["Sc", 0.2897, 0.1567, 0.8567], ["Sc", 0.5041, 0.1733, 0.6834], ["O", 0.2444, 0.787, 0.7717], ["Sc", 0.3606, 0.8328, 0.683], ["O", 0.8499, 0.5178, 0.7032], ["Sc", 0.031, 0.0451, 0.744], ["O", 0.6264, 0.9657, 0.9011], ["O", 0.784, 0.9513, 0.8437], ["O", 0.6139, 0.71, 0.7794], ["Sc", 0.8068, 0.9945, 0.935], ["Sc", 0.7517, 0.1709, 0.8792], ["Sc", 0.1732, 0.1218, 0.6776], ["O", 0.0465, 0.908, 0.7058], ["Sc", 0.9406, 0.4462, 0.8169], ["O", 0.3794, 0.2686, 0.8934], ["Sc", 0.8538, 0.8506, 0.6836], ["O", 0.5449, 0.1458, 0.8772], ["O", 0.5206, 0.8361, 0.7124], ["Nd", 0.4843, 0.1633, 0.9304], ["N", 0.5167, 0.0051, 0.6589], ["Nd", 0.3246, 0.3862, 0.9303], ["O", 0.3757, 0.3701, 0.7711], ["O", 0.7181, 0.1865, 0.7104], ["Nd", 0.1102, 0.8638, 0.8024], ["O", 0.342, 0.5322, 0.8134], ["O", 0.4796, 0.9922, 0.8173], ["Nd", 0.4321, 0.7764, 0.7938], ["Nd", 0.7464, 0.5094, 0.7534], ["Nd", 0.6433, 0.4255, 0.8643], ["N", 0.3511, 0.1695, 0.6564], ["Sc", 0.4741, 0.8013, 0.9313], ["O", 0.2514, 0.5432, 0.7526], ["Sc", 0.3901, 0.2222, 0.7452], ["O", 0.9232, 0.9305, 0.7881], ["N", 0.3209, 0.6726, 0.9608], ["O", 0.6667, 0.3305, 0.964], ["O", 0.2021, 0.0378, 0.763], ["Nd", 0.2357, 0.5384, 0.8598], ["O", 0.5349, 0.3518, 0.712], ["Sc", 0.0172, 0.6789, 0.6799], ["Sc", 0.6279, 0.1774, 0.8019], ["Sc", 0.6611, 0.6612, 0.936], ["O", 0.9769, 0.9937, 0.9619], ["Sc", 0.6541, 0.7979, 0.7367], ["O", 0.6789, 0.3449, 0.656], ["Sc", 0.8164, 0.4951, 0.9362], ["O", 0.9267, 0.1497, 0.9009], ["O", 0.9406, 0.8009, 0.8469], ["O", 0.1679, 0.3116, 0.6568], ["Sc", 0.9573, 0.9862, 0.873], ["O", 0.0176, 0.3839, 0.7151], ["N", 0.9054, 0.4186, 0.7716], ["O", 0.9888, 0.4911, 0.962], ["O", 0.097, 0.1216, 0.8413], ["N", 0.3322, 0.1904, 0.9597], ["O", 0.7646, 0.294, 0.839], ["O", 0.1023, 0.9596, 0.8974], ["Sc", 0.2033, 0.3905, 0.7821], ["O", 0.4501, 0.3105, 0.832], ["Sc", 0.0814, 0.5777, 0.7475], ["O", 0.0071, 0.5124, 0.6545], ["Sc", 0.9263, 0.1068, 0.809], ["O", 0.3307, 0.6617, 0.6571], ["O", 0.1558, 0.8265, 0.9619], ["Sc", 0.0075, 0.8485, 0.9365], ["O", 0.8363, 0.1752, 0.6557], ["O", 0.6955, 0.8554, 0.6565], ["O", 0.5645, 0.259, 0.7698], ["O", 0.2942, 0.8011, 0.9], ["O", 0.086, 0.6272, 0.8416], ["Nd", 0.2551, 0.4629, 0.6989], ["Sc", 0.1625, 0.6575, 0.9336], ["O", 0.0229, 0.2019, 0.7673], ["Sc", 0.6185, 0.7869, 0.8724], ["O", 0.1761, 0.7073, 0.7089], ["Sc", 0.6843, 0.0124, 0.6847], ["O", 0.9937, 0.9956, 0.6529], ["O", 0.9898, 0.7144, 0.7559], ["O", 0.7496, 0.099, 0.7845], ["O", 0.5073, 0.509, 0.6561], ["N", 0.647, 0.8336, 0.9601], ["O", 0.3679, 0.0298, 0.714], ["Sc", 0.7749, 0.7598, 0.8162], ["O", 0.651, 0.4866, 0.9135], ["Sc", 0.6562, 0.5062, 0.6823], ["Sc", 0.8648, 0.3487, 0.6835], ["O", 0.1999, 0.2184, 0.7179], ["O", 0.7352, 0.5529, 0.8063], ["O", 0.1315, 0.3225, 0.9633]]}, "structure_after_r2scan": {"lattice_angstrom": [[9.228, 5.328, 0.0], [-9.228, 5.328, 0.0], [0.0, 0.0, 44.356]], "sites_fractional": [["Si", 0.0034, 0.5022, 0.6171], ["Si", 0.1724, 0.8352, 0.6178], ["Si", 0.0043, 0.0011, 0.6179], ["Si", 0.1662, 0.3315, 0.6185], ["Si", 0.335, 0.663, 0.6189], ["Si", 0.3397, 0.1682, 0.6193], ["Si", 0.4994, 0.4988, 0.6189], ["Si", 0.6721, 0.8347, 0.6183], ["Si", 0.5028, 0.9981, 0.6194], ["Si", 0.6688, 0.3335, 0.6179], ["Si", 0.8352, 0.667, 0.6175], ["Si", 0.8355, 0.1667, 0.6173], ["C", 0.1704, 0.6677, 0.604], ["C", 0.3373, 0.0001, 0.604], ["C", 0.1701, 0.1667, 0.6043], ["C", 0.334, 0.498, 0.6042], ["C", 0.503, 0.8315, 0.6048], ["C", 0.5038, 0.3354, 0.6041], ["C", 0.6682, 0.6664, 0.6046], ["C", 0.8373, 0.001, 0.6038], ["C", 0.6679, 0.1666, 0.6041], ["C", 0.835, 0.5008, 0.6039], ["C", 0.0028, 0.8328, 0.6042], ["C", 0.0011, 0.3343, 0.6037], ["Si", 0.1676, 0.667, 0.5612], ["Si", 0.3342, 1.0, 0.5615], ["Si", 0.1674, 0.1666, 0.5616], ["Si", 0.3334, 0.4995, 0.5615], ["Si", 0.5004, 0.8329, 0.5617], ["Si", 0.5004, 0.3335, 0.5615], ["Si", 0.6665, 0.6664, 0.5614], ["Si", 0.8341, 0.0003, 0.5611], ["Si", 0.6662, 0.1664, 0.5614], ["Si", 0.8331, 0.4999, 0.5611], ["Si", 0.0006, 0.8332, 0.5612], ["Si", 0.0001, 0.3334, 0.5612], ["C", 0.1667, 0.5, 0.547], ["C", 0.3333, 0.8333, 0.547], ["C", 0.1667, 1.0, 0.547], ["C", 0.3333, 0.3333, 0.547], ["C", 0.5, 0.6667, 0.547], ["C", 0.5, 0.1667, 0.547], ["C", 0.6667, 0.5, 0.547], ["C", 0.8333, 0.8333, 0.547], ["C", 0.6667, 1.0, 0.547], ["C", 0.8333, 0.3333, 0.547], ["C", 0.0, 0.6667, 0.547], ["C", 0.0, 0.1667, 0.547], ["Si", 0.1667, 0.5, 0.5043], ["Si", 0.3333, 0.8333, 0.5043], ["Si", 0.1667, 1.0, 0.5043], ["Si", 0.3333, 0.3333, 0.5043], ["Si", 0.5, 0.6667, 0.5043], ["Si", 0.5, 0.1667, 0.5043], ["Si", 0.6667, 0.5, 0.5043], ["Si", 0.8333, 0.8333, 0.5043], ["Si", 0.6667, 1.0, 0.5043], ["Si", 0.8333, 0.3333, 0.5043], ["Si", 0.0, 0.6667, 0.5043], ["Si", 0.0, 0.1667, 0.5043], ["C", 0.1667, 0.6667, 0.4901], ["C", 0.3333, 0.0, 0.4901], ["C", 0.1667, 0.1667, 0.4901], ["C", 0.3333, 0.5, 0.4901], ["C", 0.5, 0.8333, 0.4901], ["C", 0.5, 0.3333, 0.4901], ["C", 0.6667, 0.6667, 0.4901], ["C", 0.8333, 0.0, 0.4901], ["C", 0.6667, 0.1667, 0.4901], ["C", 0.8333, 0.5, 0.4901], ["C", 0.0, 0.8333, 0.4901], ["C", 0.0, 0.3333, 0.4901], ["Si", 0.1667, 0.6667, 0.4475], ["Si", 0.3333, 0.0, 0.4475], ["Si", 0.1667, 0.1667, 0.4475], ["Si", 0.3333, 0.5, 0.4475], ["Si", 0.5, 0.8333, 0.4475], ["Si", 0.5, 0.3333, 0.4475], ["Si", 0.6667, 0.6667, 0.4475], ["Si", 0.8333, 0.0, 0.4475], ["Si", 0.6667, 0.1667, 0.4475], ["Si", 0.8333, 0.5, 0.4475], ["Si", 0.0, 0.8333, 0.4475], ["Si", 0.0, 0.3333, 0.4475], ["C", 1.0, 0.5, 0.4335], ["C", 0.1667, 0.8333, 0.4335], ["C", 0.0, 0.0, 0.4335], ["C", 0.1667, 0.3333, 0.4335], ["C", 0.3333, 0.6667, 0.4335], ["C", 0.3333, 0.1667, 0.4335], ["C", 0.5, 0.5, 0.4335], ["C", 0.6667, 0.8333, 0.4335], ["C", 0.5, 1.0, 0.4335], ["C", 0.6667, 0.3333, 0.4335], ["C", 0.8333, 0.6667, 0.4335], ["C", 0.8333, 0.1667, 0.4335], ["Si", 1.0, 0.5, 0.3908], ["Si", 0.1667, 0.8333, 0.3908], ["Si", 0.0, 0.0, 0.3908], ["Si", 0.1667, 0.3333, 0.3908], ["Si", 0.3333, 0.6667, 0.3908], ["Si", 0.3333, 0.1667, 0.3908], ["Si", 0.5, 0.5, 0.3908], ["Si", 0.6667, 0.8333, 0.3908], ["Si", 0.5, 1.0, 0.3908], ["Si", 0.6667, 0.3333, 0.3908], ["Si", 0.8333, 0.6667, 0.3908], ["Si", 0.8333, 0.1667, 0.3908], ["C", 0.1667, 0.6667, 0.3765], ["C", 0.3333, 0.0, 0.3765], ["C", 0.1667, 0.1667, 0.3765], ["C", 0.3333, 0.5, 0.3765], ["C", 0.5, 0.8333, 0.3765], ["C", 0.5, 0.3333, 0.3765], ["C", 0.6667, 0.6667, 0.3765], ["C", 0.8333, 0.0, 0.3765], ["C", 0.6667, 0.1667, 0.3765], ["C", 0.8333, 0.5, 0.3765], ["C", 0.0, 0.8333, 0.3765], ["C", 0.0, 0.3333, 0.3765], ["H", 0.1667, 0.6667, 0.3524], ["H", 0.3333, 0.0, 0.3524], ["H", 0.1667, 0.1667, 0.3524], ["H", 0.3333, 0.5, 0.3524], ["H", 0.5, 0.8333, 0.3524], ["H", 0.5, 0.3333, 0.3524], ["H", 0.6667, 0.6667, 0.3524], ["H", 0.8333, 0.0, 0.3524], ["H", 0.6667, 0.1667, 0.3524], ["H", 0.8333, 0.5, 0.3524], ["H", 0.0, 0.8333, 0.3524], ["H", 0.0, 0.3333, 0.3524], ["Si", 0.9951, 0.4976, 0.9995], ["Si", 0.1625, 0.8298, 0.9992], ["Si", 0.995, 0.0004, 0.9991], ["Si", 0.1568, 0.3292, 0.9993], ["Si", 0.3273, 0.6636, 0.9977], ["Si", 0.3279, 0.1709, 0.9961], ["Si", 0.4987, 0.5003, 0.0002], ["Si", 0.6608, 0.8329, 0.9978], ["Si", 0.495, 0.9985, 0.0078], ["Si", 0.6634, 0.3358, 0.0002], ["Si", 0.8312, 0.6691, 0.9983], ["Si", 0.83, 0.1645, 0.9993], ["C", 0.1623, 0.6642, 0.0135], ["C", 0.3283, 0.0005, 0.0127], ["C", 0.1613, 0.1658, 0.0134], ["C", 0.3283, 0.4974, 0.0129], ["C", 0.4949, 0.8306, 0.0139], ["C", 0.4966, 0.3327, 0.0139], ["C", 0.6644, 0.6688, 0.0136], ["C", 0.8282, 0.9985, 0.0135], ["C", 0.6641, 0.1668, 0.0137], ["C", 0.8314, 0.5013, 0.0137], ["C", 0.9988, 0.8352, 0.0133], ["C", 0.9934, 0.3319, 0.014], ["Si", 0.1653, 0.6655, 0.0562], ["Si", 0.3317, 0.0002, 0.0569], ["Si", 0.166, 0.1668, 0.056], ["Si", 0.3319, 0.4991, 0.0559], ["Si", 0.4992, 0.8319, 0.0572], ["Si", 0.499, 0.3335, 0.0562], ["Si", 0.667, 0.6674, 0.0561], ["Si", 0.8329, 0.9995, 0.0562], ["Si", 0.667, 0.1672, 0.0574], ["Si", 0.8331, 0.501, 0.0563], ["Si", 0.9995, 0.8334, 0.0561], ["Si", 0.999, 0.3329, 0.0565], ["C", 0.1667, 0.5, 0.0708], ["C", 0.3333, 0.8333, 0.0708], ["C", 0.1667, 1.0, 0.0708], ["C", 0.3333, 0.3333, 0.0708], ["C", 0.5, 0.6667, 0.0708], ["C", 0.5, 0.1667, 0.0708], ["C", 0.6667, 0.5, 0.0708], ["C", 0.8333, 0.8333, 0.0708], ["C", 0.6667, 1.0, 0.0708], ["C", 0.8333, 0.3333, 0.0708], ["C", 0.0, 0.6667, 0.0708], ["C", 0.0, 0.1667, 0.0708], ["Si", 0.1667, 0.5, 0.1135], ["Si", 0.3333, 0.8333, 0.1135], ["Si", 0.1667, 1.0, 0.1135], ["Si", 0.3333, 0.3333, 0.1135], ["Si", 0.5, 0.6667, 0.1135], ["Si", 0.5, 0.1667, 0.1135], ["Si", 0.6667, 0.5, 0.1135], ["Si", 0.8333, 0.8333, 0.1135], ["Si", 0.6667, 1.0, 0.1135], ["Si", 0.8333, 0.3333, 0.1135], ["Si", 0.0, 0.6667, 0.1135], ["Si", 0.0, 0.1667, 0.1135], ["C", 0.1667, 0.6667, 0.1277], ["C", 0.3333, 0.0, 0.1277], ["C", 0.1667, 0.1667, 0.1277], ["C", 0.3333, 0.5, 0.1277], ["C", 0.5, 0.8333, 0.1277], ["C", 0.5, 0.3333, 0.1277], ["C", 0.6667, 0.6667, 0.1277], ["C", 0.8333, 0.0, 0.1277], ["C", 0.6667, 0.1667, 0.1277], ["C", 0.8333, 0.5, 0.1277], ["C", 0.0, 0.8333, 0.1277], ["C", 0.0, 0.3333, 0.1277], ["Si", 0.1667, 0.6667, 0.1703], ["Si", 0.3333, 0.0, 0.1703], ["Si", 0.1667, 0.1667, 0.1703], ["Si", 0.3333, 0.5, 0.1703], ["Si", 0.5, 0.8333, 0.1703], ["Si", 0.5, 0.3333, 0.1703], ["Si", 0.6667, 0.6667, 0.1703], ["Si", 0.8333, 0.0, 0.1703], ["Si", 0.6667, 0.1667, 0.1703], ["Si", 0.8333, 0.5, 0.1703], ["Si", 0.0, 0.8333, 0.1703], ["Si", 0.0, 0.3333, 0.1703], ["C", 1.0, 0.5, 0.1844], ["C", 0.1667, 0.8333, 0.1844], ["C", 0.0, 0.0, 0.1844], ["C", 0.1667, 0.3333, 0.1844], ["C", 0.3333, 0.6667, 0.1844], ["C", 0.3333, 0.1667, 0.1844], ["C", 0.5, 0.5, 0.1844], ["C", 0.6667, 0.8333, 0.1844], ["C", 0.5, 1.0, 0.1844], ["C", 0.6667, 0.3333, 0.1844], ["C", 0.8333, 0.6667, 0.1844], ["C", 0.8333, 0.1667, 0.1844], ["Si", 1.0, 0.5, 0.2271], ["Si", 0.1667, 0.8333, 0.2271], ["Si", 0.0, 0.0, 0.2271], ["Si", 0.1667, 0.3333, 0.2271], ["Si", 0.3333, 0.6667, 0.2271], ["Si", 0.3333, 0.1667, 0.2271], ["Si", 0.5, 0.5, 0.2271], ["Si", 0.6667, 0.8333, 0.2271], ["Si", 0.5, 1.0, 0.2271], ["Si", 0.6667, 0.3333, 0.2271], ["Si", 0.8333, 0.6667, 0.2271], ["Si", 0.8333, 0.1667, 0.2271], ["C", 0.1667, 0.6667, 0.2413], ["C", 0.3333, 0.0, 0.2413], ["C", 0.1667, 0.1667, 0.2413], ["C", 0.3333, 0.5, 0.2413], ["C", 0.5, 0.8333, 0.2413], ["C", 0.5, 0.3333, 0.2413], ["C", 0.6667, 0.6667, 0.2413], ["C", 0.8333, 0.0, 0.2413], ["C", 0.6667, 0.1667, 0.2413], ["C", 0.8333, 0.5, 0.2413], ["C", 0.0, 0.8333, 0.2413], ["C", 0.0, 0.3333, 0.2413], ["H", 0.1667, 0.6667, 0.2654], ["H", 0.3333, 0.0, 0.2654], ["H", 0.1667, 0.1667, 0.2654], ["H", 0.3333, 0.5, 0.2654], ["H", 0.5, 0.8333, 0.2654], ["H", 0.5, 0.3333, 0.2654], ["H", 0.6667, 0.6667, 0.2654], ["H", 0.8333, 0.0, 0.2654], ["H", 0.6667, 0.1667, 0.2654], ["H", 0.8333, 0.5, 0.2654], ["H", 0.0, 0.8333, 0.2654], ["H", 0.0, 0.3333, 0.2654], ["Sc", 0.218, 0.8477, 0.7417], ["O", 0.8358, 0.668, 0.6562], ["O", 0.6122, 0.6204, 0.8443], ["O", 0.1752, 0.8352, 0.6558], ["O", 0.2668, 0.9579, 0.8491], ["Sc", 0.4928, 0.4813, 0.8039], ["Sc", 0.0993, 0.7871, 0.8745], ["N", 0.8373, 0.6756, 0.9598], ["O", 0.8286, 0.1619, 0.9619], ["O", 0.4355, 0.7586, 0.8514], ["O", 0.5085, 0.5077, 0.9633], ["O", 0.4941, 0.648, 0.9069], ["Sc", 0.4399, 0.9481, 0.8665], ["O", 0.8009, 0.8353, 0.905], ["O", 0.6975, 0.6643, 0.7121], ["Sc", 0.9757, 0.3156, 0.9306], ["Sc", 0.8441, 0.1839, 0.7438], ["O", 0.8164, 0.3326, 0.9076], ["O", 0.0584, 0.372, 0.8178], ["O", 0.1484, 0.4721, 0.9075], ["O", 0.9961, 0.6705, 0.9114], ["O", 0.8254, 0.9667, 0.7184], ["Sc", 0.2849, 0.1589, 0.8573], ["Sc", 0.5083, 0.1641, 0.6836], ["O", 0.3186, 0.8424, 0.7785], ["Sc", 0.3564, 0.8133, 0.6829], ["O", 0.8621, 0.5043, 0.7075], ["Sc", 0.0291, 0.0146, 0.7439], ["O", 0.616, 0.9603, 0.8967], ["O", 0.7796, 0.9248, 0.8399], ["O", 0.6202, 0.6941, 0.7793], ["Sc", 0.8153, 0.9948, 0.9352], ["Sc", 0.7482, 0.1766, 0.8774], ["Sc", 0.1865, 0.0338, 0.6817], ["O", 0.021, 0.8555, 0.7086], ["Sc", 0.9368, 0.4662, 0.8113], ["O", 0.3656, 0.2897, 0.8922], ["Sc", 0.8474, 0.8399, 0.6835], ["O", 0.5461, 0.1631, 0.879], ["O", 0.5199, 0.8288, 0.7114], ["Nd", 0.4998, 0.2266, 0.9269], ["N", 0.5099, 0.9931, 0.6584], ["Nd", 0.32, 0.41, 0.9299], ["O", 0.3672, 0.3603, 0.7689], ["O", 0.7047, 0.1709, 0.7079], ["Nd", 0.1278, 0.8568, 0.8051], ["O", 0.3468, 0.5391, 0.8107], ["O", 0.5507, 0.0212, 0.8275], ["Nd", 0.4885, 0.8118, 0.8007], ["Nd", 0.7255, 0.4703, 0.7531], ["Nd", 0.6415, 0.4186, 0.8602], ["N", 0.3544, 0.1684, 0.6572], ["Sc", 0.477, 0.8015, 0.9293], ["O", 0.2176, 0.5074, 0.7477], ["Sc", 0.3777, 0.2026, 0.7464], ["O", 0.9295, 0.9065, 0.7869], ["N", 0.3262, 0.6691, 0.9596], ["O", 0.6757, 0.3368, 0.9636], ["O", 0.2007, 0.0125, 0.7629], ["Nd", 0.2196, 0.5339, 0.8549], ["O", 0.533, 0.3412, 0.7132], ["Sc", 0.0128, 0.6737, 0.6821], ["Sc", 0.6581, 0.1802, 0.7986], ["Sc", 0.665, 0.6605, 0.9351], ["O", 0.9766, 0.9923, 0.9616], ["Sc", 0.648, 0.7867, 0.737], ["O", 0.6772, 0.34, 0.6562], ["Sc", 0.826, 0.5012, 0.9351], ["O", 0.9174, 0.1435, 0.8994], ["O", 0.949, 0.7975, 0.8467], ["O", 0.154, 0.3272, 0.6548], ["Sc", 0.951, 0.9763, 0.8719], ["O", 0.0001, 0.3353, 0.7122], ["N", 0.8628, 0.3587, 0.7691], ["O", 0.9913, 0.4905, 0.9612], ["O", 0.0886, 0.1138, 0.8388], ["N", 0.3218, 0.1752, 0.9587], ["O", 0.7768, 0.3085, 0.8377], ["O", 0.1033, 0.9631, 0.8961], ["Sc", 0.194, 0.3853, 0.7817], ["O", 0.4392, 0.3094, 0.8313], ["Sc", 0.0394, 0.5161, 0.7397], ["O", 0.9978, 0.5101, 0.6543], ["Sc", 0.9246, 0.0751, 0.8066], ["O", 0.3295, 0.6573, 0.6558], ["O", 0.1598, 0.822, 0.9621], ["Sc", 0.0219, 0.8558, 0.9368], ["O", 0.8294, 0.1642, 0.6544], ["O", 0.6957, 0.8471, 0.6556], ["O", 0.5509, 0.2389, 0.7709], ["O", 0.2967, 0.8022, 0.9012], ["O", 0.09, 0.6406, 0.8393], ["Nd", 0.2453, 0.4003, 0.6988], ["Sc", 0.1648, 0.6552, 0.9333], ["O", 0.0212, 0.1784, 0.7668], ["Sc", 0.6157, 0.7757, 0.8712], ["O", 0.1721, 0.6913, 0.7097], ["Sc", 0.6778, 0.9987, 0.6827], ["O", 0.0054, 0.9895, 0.6553], ["O", 0.0263, 0.6742, 0.7658], ["O", 0.7246, 0.0417, 0.7795], ["O", 0.5027, 0.5009, 0.6561], ["N", 0.6468, 0.8353, 0.9591], ["O", 0.344, 0.0078, 0.7103], ["Sc", 0.7835, 0.7398, 0.8157], ["O", 0.656, 0.485, 0.9113], ["Sc", 0.6476, 0.4967, 0.6822], ["Sc", 0.8635, 0.3348, 0.6813], ["O", 0.1914, 0.1713, 0.716], ["O", 0.7475, 0.5333, 0.8061], ["O", 0.1307, 0.3221, 0.9626]]}, "definitions": "The barrier for holes is the channel's valence edge less the insulator's, and that for electrons is the insulator's conduction edge less the channel's. By our own rule, the glass's valence edge passes over one filled level for every 20 anions, which in oxides usually puts it 0.2 to 0.7 eV under the highest, and with nitrogen can put it further. Its conduction edge passes over up to as many empty levels that are spread over fewer than ten atoms.", "run_times": ["r²SCAN and HSE06 on the channel's crystal in our DFT code (8 atoms): 8 s on 16 vCPUs (Intel Xeon).", "melt, quench and vibrations of the glass with PET-MAD, 6 runs (107 atoms): 1,344 to 2,649 s each on 4 vCPUs (AMD EPYC, Intel Xeon).", "r²SCAN relaxation of the glass in our DFT code, 6 runs (107 atoms): 160 to 1,058 s each on 16 vCPUs (AMD EPYC, Intel Xeon).", "levels of the glass in our DFT code, once with HSE06 and twice with dielectric-dependent PBE0, 6 runs (107 atoms): 272 to 706 s each on 16 vCPUs (AMD EPYC, Intel Xeon).", "melt and quench of the insulator on the channel with PET-MAD, 10 runs (279 atoms): 768 to 2,705 s each on 16 vCPUs (AMD EPYC, Intel Xeon).", "r²SCAN relaxation of the stack in our DFT code, 10 runs (375 atoms): 224 to 622 s each on 16 vCPUs (AMD EPYC, Intel Xeon)."]}